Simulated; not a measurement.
{"formula": "CuZn2Ga8", "space_group": "C2/m", "property": "orbital make-up of the electronic states", "method": {"name": "r²SCAN, with Löwdin's projections of the states", "program": "our DFT code", "known_error": "In our tests on 61 crystals, our DFT code and VASP agreed within 0.05 eV on a centre and 1 point on a share nine times in ten, but another choice of orbitals often changes a share by 10 to 60% of itself, and typically moves a centre by 0.1 eV, or by 0.3 for an early metal's d and 0.7 for a metal's p."}, "notes": ["Our DFT code projects the states on free atoms' orbitals, made orthogonal by Löwdin's method, and our own script averages over energy, so counts and shares are approximate.", "A shell's centre is the mean energy of the middle 80% of its filled states, over all its element's atoms, and its marks are the means around their 10% and 90% points. Its count includes its share of the bonds, so a formally empty shell has one too.", "In our tests against measurement (in arXiv:1505.05245 and arXiv:2007.11150), r²SCAN put the d states of Zn and Cd 1.6 to 3.2 eV too high.", "Energies are from the Fermi level, and states are counted down to −12 eV, or −17 for Zn 3d, Ga 4s and Ga 4p. A shell may have gaps between its marks, so its centre is a mean and needn't be a level. Weight in a distant band can pull a mark far out, and the centre too.", "Densities of states are of both spins, and are converged to about 5%, except beside narrow peaks and in dips. Those at the Fermi level are averaged over about 0.1 eV, so beside a steep edge they take in its tail.", "The rest of the states lies in shells that aren't named, such as most elements' outer s, or in no orbital, as between the atoms. Most metals' empty p shells aren't projected on, so their neighbours' counts and shares take in part of that weight."], "values": {"filled_shells": {"Cu 3d": {"electrons_per_atom": 9.7, "centre_eV": -3.87, "lower_mark_eV": -4.8, "upper_mark_eV": -2.9}, "Zn 3d": {"electrons_per_atom": 9.9, "centre_eV": -7.98, "lower_mark_eV": -8.4, "upper_mark_eV": -7.5}, "Ga 4s": {"electrons_per_atom": 1.2, "centre_eV": -6.08, "lower_mark_eV": -10.3, "upper_mark_eV": -1.5}, "Ga 4p": {"electrons_per_atom": 2.1, "centre_eV": -4.02, "lower_mark_eV": -9.0, "upper_mark_eV": -0.8}}, "states_at_the_fermi_level_per_eV_per_atom": 0.26, "mean_states_per_eV_per_atom_in_ranges_from_the_fermi_level": {"−1.5 to 0 eV": 0.33, "−0.3 to 0 eV": 0.28, "0 to 0.3 eV": 0.26, "0 to 1.5 eV": 0.32}, "shares_at_the_fermi_level_percent": {"Ga 4p": 66, "Ga 4s": 21, "Cu 3d": 3, "Zn 3d": 1, "the rest": 10}, "states_at_the_fermi_level_per_eV_per_atom_of_its_element": {"Cu 3d": 0.081, "Zn 3d": 0.009, "Ga 4s": 0.073, "Ga 4p": 0.23}}, "structure": {"cell": {"a": 10.54, "b": 8.078, "c": 4.633, "beta": 101.72}, "sites": [["Cu", "2a", 0, 0, 0], ["Zn", "4i", 0.1223, 0, 0.5447], ["Ga", "4i", 0.2419, 0, 0.1146], ["Ga", "4i", 0.3731, 0, 0.6797], ["Ga", "8j", 0.0686, 0.2802, 0.7899]], "relaxed_in": "r²SCAN", "starting_structure": "a calculated one from the Alexandria database"}, "ground_state": {"method": "r²SCAN", "program": "our DFT code", "energy_above_hull_meV_per_atom": 94, "magnetic_order": "none"}, "notes_on_the_results": {"notes": ["Within 1.5 eV of the Fermi level the density of states, per eV and atom and averaged over about 0.1 eV, is highest (0.41) at −1.35 eV. Within 1.5 eV of the Fermi level it is lowest (0.25) at +0.05 eV."]}, "run_times": {"this_property": ["Our DFT code, r²SCAN single point with density of states (11 atoms, 288 k-points, 1,815-point k-mesh for the density of states): 96 s on 16 vCPUs (Intel Xeon)."]}}